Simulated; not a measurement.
{"material": "amorphous Zr₇₀La₁₆Si₁₄ oxide", "family": "amorphous high-κ oxides", "design": {"base": "Zr", "second": "La", "second_percent": 16, "third": "Si", "third_percent": 14, "fourth": null, "fourth_percent": 0, "nitrogen": 0}, "nominal_atomic_percent": {"La": 5.48, "O": 65.75, "Si": 4.79, "Zr": 23.97}, "method": "One cell of this glass, which learned potentials quenched from the melt and DFT then relaxed. One cell's values scatter about the glass's. Springs kept the hot anions from pairing. So fast a quench leaves more disorder than a real glass has, and the composition may really crystallise or unmix. VASP then calculated the cells in r²SCAN+rVV10 at one k-point, without spin. A cell counts as relaxed if no force is over 0.15 eV/Å. A learned potential proposes how the ions follow a strain or a field, and directions in which it slides are pinned. That can leave one cell's modulus a fifth too high. The moduli are Voigt's averages, an upper bound. Neighbours are counted within 1.32 times the cation's usual distance to its three nearest anions, and their means are over the cations. The mean bond length averages each kind of bond's median. The formation energy is from the elements' crystals and molecules, whose runs had their own cutoff and k-meshes, with no correction. The electrons' responses are plain r²SCAN's. The spectrum is of independent electrons on a finer mesh, with the empty bands raised by HSE06's shift. Tauc's line is fitted where α is 30,000 to 200,000 per cm, and no gap is given where it ends well below the cells' lowest transitions. The index is at 633 nm, from ε∞ in a finite field, with that spectrum's dispersion.", "check_against_measurements": {"summary": "Against measurements on dense films and bulk glasses of oxides and oxynitrides, this method's mean error, and its root-mean-square error in a change, were: density 1% low and 5% (45 cases); Young's modulus 18% low and 21% (29 cases); index 1% high and 3% (34 cases); dielectric constant κ 3% low and 37% (76 cases); Tauc gap 13% low and 23% (31 cases, and 1 with no value). Over amorphous materials of all sorts, they were 1% high and 2% for 50 bond lengths, and 1% high and 13% for 53 coordination numbers. No formation energy or thermal conductivity was compared.", "properties": {"density": {"bar": "met", "least_change_taken_as_resolved": "12%"}, "Young's modulus": {"bar": "missed, with an error in a change of 21% (23% among films), against a bar of 11% and 64% for predicting no change", "least_change_taken_as_resolved": "26%"}, "refractive index": {"bar": "missed, with an error in a change of 4.1% among films, against a bar of 3.5% and 19% for predicting no change", "least_change_taken_as_resolved": "7%"}, "dielectric constant κ": {"bar": "missed, with an error in a change of 37% (45% among films), against a bar of 15% and 90% for predicting no change", "least_change_taken_as_resolved": "57%"}, "Tauc gap": {"bar": "missed, with an error in a change of 23%, against a bar of 9% and 39% for predicting no change", "least_change_taken_as_resolved": "26%"}, "mean bond length": {"bar": "missed, with an error in a change of 2.7% among films, against a bar of 2% and 22% for predicting no change", "least_change_taken_as_resolved": "4%"}, "mean coordination number": {"bar": "missed, with an error in a change of 13% (15% among films), against a bar of 10% and 69% for predicting no change", "least_change_taken_as_resolved": "17%"}}}, "known_limit": "In the comparison with measurements, five of nine films with much La or Zr had a calculated κ of 1.6 to 1.8 times the measured one, though two of LaLuO₃ had a third too little. So a rise in κ that comes from adding either may not be real.", "atoms_in_the_cell": {"La": 6, "O": 65, "Si": 4, "Zr": 24}, "density_g_per_cm3": 5.364, "youngs_modulus_gpa": 122.358, "mean_coordination": 6.294, "mean_bond_length_angstrom": 2.183, "formation_energy_ev_per_atom": -3.625, "static_dielectric_constant": 21.274, "refractive_index": 2.094, "tauc_gap_ev": 5.235, "bulk_modulus_gpa": 111.159, "shear_modulus_gpa": 46.469, "electronic_dielectric_constant": 4.249, "hse06_gap_between_levels_at_gamma_ev": 5.182, "failures": [], "structure_from_the_learned_potential": {"cubic_cell_side_angstrom": 10.905, "positions_angstrom": {"La": [[3.27, 3.306, 2.936], [8.555, 10.336, 1.522], [8.681, 3.249, 0.135], [5.365, 2.18, 10.767], [1.409, 8.717, 0.12], [8.293, 7.009, 7.062]], "O": [[5.979, 6.007, 7.64], [3.557, 8.95, 7.11], [9.204, 10.307, 5.999], [5.187, 10.589, 4.745], [1.321, 9.935, 5.561], [7.897, 5.509, 0.875], [10.035, 8.923, 3.393], [4.624, 4.278, 0.937], [5.775, 6.43, 10.368], [10.629, 1.883, 9.995], [4.902, 6.966, 5.26], [6.617, 4.076, 9.39], [9.368, 3.917, 8.761], [4.659, 1.451, 2.179], [6.819, 3.435, 1.721], [3.002, 1.276, 7.034], [9.299, 6.646, 9.224], [8.241, 2.804, 4.005], [1.802, 9.485, 8.769], [5.374, 2.819, 4.455], [7.917, 7.985, 2.154], [9.802, 1.67, 1.766], [10.426, 3.943, 3.078], [3.578, 7.951, 10.526], [4.064, 4.89, 9.183], [7.478, 4.576, 6.161], [10.546, 4.664, 0.319], [3.049, 1.252, 4.451], [3.456, 8.786, 4.024], [1.685, 7.309, 5.208], [6.953, 1.431, 6.216], [8.873, 10.345, 8.614], [5.161, 9.667, 1.843], [1.312, 3.87, 8.801], [8.206, 7.558, 4.882], [10.741, 1.511, 4.31], [2.256, 4.95, 1.461], [0.166, 0.533, 7.434], [9.722, 6.296, 3.252], [2.427, 0.167, 10.678], [10.486, 8.659, 7.417], [4.574, 6.88, 1.786], [10.653, 10.281, 0.519], [7.724, 0.278, 3.553], [9.191, 2.377, 6.739], [3.666, 1.966, 9.261], [4.531, 5.092, 3.626], [3.332, 4.676, 6.244], [7.323, 8.857, 10.458], [1.554, 6.389, 10.38], [10.354, 7.341, 0.833], [1.172, 3.037, 6.426], [1.888, 10.278, 2.498], [6.964, 5.343, 3.791], [5.098, 10.231, 9.91], [1.804, 5.167, 3.915], [1.161, 6.373, 7.633], [6.707, 8.819, 7.245], [7.081, 1.498, 9.031], [1.67, 7.422, 2.429], [5.236, 3.194, 7.095], [10.125, 5.28, 5.868], [1.281, 2.197, 2.172], [7.164, 1.1, 0.984], [5.186, 0.006, 7.474]], "Si": [[5.67, 5.386, 9.086], [9.94, 10.191, 7.427], [8.906, 7.716, 3.449], [10.724, 2.365, 2.896]], "Zr": [[3.13, 3.396, 7.885], [6.835, 10.355, 8.673], [4.875, 1.386, 5.907], [3.358, 6.748, 3.666], [1.133, 8.924, 3.778], [6.615, 1.882, 2.93], [3.879, 10.568, 3.049], [3.405, 10.778, 8.765], [8.658, 1.087, 5.163], [1.571, 8.31, 7.109], [0.791, 1.013, 0.496], [0.113, 5.483, 9.387], [7.383, 2.983, 7.61], [0.415, 5.689, 1.922], [5.105, 8.881, 5.96], [5.461, 4.905, 5.547], [1.228, 5.242, 5.832], [1.452, 1.05, 5.656], [10.709, 2.546, 8.091], [6.126, 5.351, 1.948], [3.473, 5.871, 0.134], [8.786, 4.705, 4.411], [5.328, 8.534, 0.285], [8.537, 7.184, 0.125]]}}, "structure_relaxed_by_dft": {"cubic_cell_side_angstrom": 10.893, "positions_angstrom": {"La": [[3.279, 3.304, 2.916], [8.542, 10.305, 1.512], [8.679, 3.244, 0.136], [5.356, 2.175, 10.759], [1.4, 8.713, 0.135], [8.299, 6.988, 7.044]], "O": [[5.965, 6.005, 7.61], [3.578, 8.918, 7.106], [9.228, 10.277, 5.994], [5.175, 10.579, 4.735], [1.319, 9.918, 5.563], [7.885, 5.501, 0.865], [10.008, 8.919, 3.376], [4.624, 4.276, 0.92], [5.773, 6.439, 10.342], [10.623, 1.882, 9.988], [4.891, 6.958, 5.236], [6.613, 4.084, 9.374], [9.338, 3.902, 8.741], [4.648, 1.454, 2.173], [6.808, 3.425, 1.727], [2.998, 1.285, 7.027], [9.288, 6.631, 9.2], [8.231, 2.778, 4.002], [1.813, 9.485, 8.764], [5.379, 2.823, 4.457], [7.891, 7.961, 2.138], [9.787, 1.654, 1.769], [10.395, 3.942, 3.08], [3.576, 7.947, 10.525], [4.057, 4.896, 9.164], [7.473, 4.559, 6.155], [10.545, 4.659, 0.319], [3.042, 1.26, 4.45], [3.429, 8.781, 4.007], [1.669, 7.297, 5.192], [6.949, 1.41, 6.22], [8.875, 10.356, 8.618], [5.148, 9.663, 1.854], [1.31, 3.866, 8.798], [8.163, 7.576, 4.872], [10.727, 1.507, 4.313], [2.258, 4.952, 1.447], [0.184, 0.531, 7.441], [9.696, 6.293, 3.257], [2.432, 0.177, 10.684], [10.498, 8.646, 7.445], [4.585, 6.88, 1.782], [10.627, 10.272, 0.506], [7.715, 0.261, 3.552], [9.188, 2.354, 6.73], [3.645, 1.973, 9.265], [4.534, 5.089, 3.608], [3.33, 4.672, 6.222], [7.324, 8.866, 10.449], [1.56, 6.393, 10.348], [10.34, 7.324, 0.831], [1.171, 3.044, 6.419], [1.858, 10.27, 2.49], [6.967, 5.344, 3.786], [5.09, 10.224, 9.909], [1.798, 5.163, 3.893], [1.162, 6.359, 7.611], [6.715, 8.812, 7.246], [7.074, 1.508, 9.034], [1.658, 7.415, 2.414], [5.223, 3.184, 7.098], [10.103, 5.282, 5.864], [1.279, 2.213, 2.183], [7.148, 1.09, 0.996], [5.182, 0.015, 7.473]], "Si": [[5.664, 5.39, 9.064], [9.949, 10.177, 7.435], [8.876, 7.711, 3.443], [10.704, 2.36, 2.902]], "Zr": [[3.128, 3.393, 7.871], [6.837, 10.345, 8.672], [4.874, 1.384, 5.909], [3.356, 6.744, 3.643], [1.119, 8.908, 3.779], [6.611, 1.86, 2.928], [3.856, 10.567, 3.048], [3.407, 10.78, 8.762], [8.65, 1.061, 5.166], [1.597, 8.301, 7.102], [0.793, 1.012, 0.513], [0.124, 5.479, 9.369], [7.386, 2.981, 7.612], [0.411, 5.68, 1.938], [5.126, 8.862, 5.949], [5.448, 4.895, 5.539], [1.223, 5.236, 5.817], [1.444, 1.049, 5.655], [10.699, 2.54, 8.087], [6.123, 5.343, 1.948], [3.47, 5.87, 0.119], [8.77, 4.685, 4.414], [5.329, 8.531, 0.296], [8.526, 7.175, 0.11]]}}, "run_times": ["melt and quench on the learned potential PET-MAD-S 1.6 (with VASP's single points, to correct its pressure), 6 runs (97 to 102 atoms): 3,430 to 7,962 s each on 4 vCPUs (AMD EPYC, Intel Xeon).", "r²SCAN+rVV10 relaxation in VASP, 6 runs (97 to 102 atoms): 520 to 1,988 s each on 16 vCPUs (AMD EPYC).", "r²SCAN response to a field in VASP, 4 runs (97 to 102 atoms): 1,575 to 3,251 s each on 16 vCPUs (AMD EPYC, Intel Xeon).", "r²SCAN+rVV10 force constants in VASP, 4 runs (97 to 102 atoms): 461 to 639 s each on 16 vCPUs (AMD EPYC, Intel Xeon).", "r²SCAN+rVV10 elastic constants in VASP, 6 runs (97 to 102 atoms): 1,227 to 1,945 s each on 16 vCPUs (AMD EPYC, Intel Xeon).", "HSE06 levels in VASP, 4 runs (97 to 102 atoms): 231 to 434 s each on 16 vCPUs (AMD EPYC, Intel Xeon).", "r²SCAN optical spectrum in VASP, 4 runs (97 to 102 atoms): 637 to 1,715 s each on 16 vCPUs (AMD EPYC, Intel Xeon).", "r²SCAN response to a field in VASP (again, by damped steps, as the Born charges had missed their sum rule) (102 atoms): 1,897 s on 16 vCPUs (Intel Xeon)."]}